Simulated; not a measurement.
{"formula": "VMoAu", "space_group": "C2/m", "property": "magnetic moments under pressure", "method": {"name": "r²SCAN, from cells of slightly less and more volume with the shape and atoms relaxed, at 0 K", "program": "dft", "known_error": "In our tests of r²SCAN on three strongly magnetic metals, the net moment's fall with pressure was within 12% of the measured one in two of them, but three times too small in YFe₂, and in 29 crystals whose d ln m/d ln V was 1 or more, another meta-GGA found no magnetic order in half, and typically differed by a factor of two in the rest."}, "notes": ["r²SCAN can give V, Cr or Mn moments that are too large, or that the real metal lacks, and may then make it far too soft. In one test, on ten metals in which a third or more of the atoms were of those elements and had at least 1 μB, three bulk moduli were 24 to 43% below the measured ones, and the rest within 18%.", "The values leave out spin–orbit coupling.", "The remaining notes are on the crystal's structure and ground state.", "A non-collinear magnetic order, of which none was calculated, may be lower."], "caution": "The crystal's structure or ground state is in some doubt; see the notes after the results.", "structure": {"cell": {"a": 4.449, "b": 3.187, "c": 13.39, "beta": 94.81}, "sites": [["V", "4i", 0.189, 0, 0.2592], ["Mo", "4i", 0.2711, 0, 0.5829], ["Au", "4i", 0.2845, 0, 0.906]], "relaxed_in": "r²SCAN", "starting_structure": "a calculated one from the Alexandria database"}, "values": {"log_moment_slope_with_log_volume": 2.86, "hydrostatic_bulk_modulus_GPa": 172}, "ground_state": {"method": "r²SCAN", "program": "dft", "energy_above_hull_meV_per_atom": 109, "magnetic_order": "antiferromagnetic"}, "notes_on_the_results": {"notes": ["With 2% less and more volume (steps of 0.02 in ln V), and the shape and atoms relaxed, in the same magnetic order, the pressure changes by +3.64 and −3.26 GPa, which is a bulk modulus of 172 GPa. Each 1% of volume changes a by 0.31%, b by 0.29% and c by 0.42%, and the angles too.", "The integral of the spin density's size, which is 0.65 μB per atom, changes by −6.07% when squeezed and by +5.38% when stretched, so d ln m/d ln V is 2.86.", "The remaining notes are on the crystal's structure and ground state.", "Only some starts reach its moments, and DFT often gives such a metal moments that the real one lacks, so this one's may not be real."]}, "run_times": {"this_property": ["r²SCAN relaxation in a fixed cell, 7 runs (12 atoms, 486 k-points, spin-polarised): from 22 s (1 step) to 2.5 min (4 steps) on 16 vCPUs, summing to 6.5 min."]}}